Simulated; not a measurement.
{"formula": "Sc3In3ZrSe8", "space_group": "R-3m", "property": "point defect", "of": {"defect": "Al on Zr's site"}, "method": {"name": "r²SCAN+rVV10 supercell at one k-point, searched from several starting structures in PBEsol, corrected for its size, and set against HSE06's band edges", "program": "VASP 6.6.1, with our DFT code for the band edges and the permittivity, and pydefect 0.10.1 for the correction", "known_error": "Twenty-four acceptors' levels were 0.26 eV from measured ones on average, and mostly too deep; formation energies were 0.5 eV off for Schottky and Frenkel pairs, nearly all in halides, and a like calculation of neutral oxygen vacancies was 0.8 eV off; those tests had no host whose gap r²SCAN closes."}, "notes": ["Charges from +1 to −1 were calculated, in a supercell of 60 atoms whose images lie 11.7 Å apart. There, at one mean-value k-point, away from Γ, VASP relaxed eight defect structures with PBEsol, and then, with r²SCAN+rVV10, the best at each charge that the defect held. A relaxation stops, often at its first step in the second functional, once it is predicted to gain under 4 meV more in the first or 8 meV in the second, and that gain is counted. One that runs out of steps may have up to 50 meV left. The size correction (after Kumagai and Oba) uses a static permittivity of 26 to 39 by axis, from our DFT code's perturbation theory with r²SCAN. That functional gives this crystal next to no gap, so the permittivity is a rough one, from a coarse k-mesh that avoids the points of high symmetry, and with the response to a field in HSE06."], "caution": "Some of these results are doubtful; see the notes after them.", "structure": {"cell": {"a": 7.719, "c": 22.773}, "sites": [["Sc", "9d", 0.5, 0, 0.5], ["In", "9e", 0.5, 0, 0], ["Zr", "3b", 0, 0, 0.5], ["Se", "6c", 0, 0, 0.2335], ["Se", "18h", 0.1662, 0.8338, 0.568]], "relaxed_in": "r²SCAN+rVV10", "starting_structure": "a calculated one from the Alexandria database"}, "values": {"host_band_gap_eV": 0.29, "stable_charges": [0, -1], "transition_levels": [{"charges": "0/-1", "above_valence_band_eV": 0.0, "below_conduction_band_eV": 0.29, "kind": "shallow acceptor"}], "formation_energy_with_fermi_level_at_valence_band_top_eV": {"0": 0.62, "-1": 0.62}, "formation_energy_with_fermi_level_in_mid_gap_eV": 0.47, "growth_for_these_energies": {"favours_the_defect": "most", "chemical_potentials_from_elements_at_0_K_eV": {"Al": -0.72, "Zr": -2.09}, "in_equilibrium_with": ["the phases into which the crystal would decompose, in its place", "elemental In", "solid ZrSe₂ from the Materials Project", "solid InAlSe₂ from OQMD"]}}, "ground_state": {"method": "r²SCAN+rVV10", "program": "our DFT code", "energy_above_hull_meV_per_atom": 26, "magnetic_order": "none"}, "notes_on_the_results": {"notes": ["Aligned by the mean electrostatic potential, HSE06's valence-band top lies 0.07 eV below r²SCAN+rVV10's, and its conduction-band bottom 0.24 eV above r²SCAN+rVV10's, whose bands overlap by 0.02 eV with the supercell's settings. Since its bands meet or nearly do, r²SCAN+rVV10's edges needn't be the same states as HSE06's, so whatever rests on them is rough. Unless it is said below, a deep level stays put while those edges move, so its depth changes by that edge's shift.", "The level (0/−1) is shallow: no deeper state of its hole was found by a search that began in PBEsol, and a hydrogen-like model with a calculated band mass of 0.22 free-electron masses binds it by under 0.01 eV.", "At a charge of −1, it has 6 Se at 2.60 Å, where Zr had 6 Se at 2.71 Å.", "These energies put the crystal 26 meV per atom above its competing phases of other formulas, which is within the functional's error, so it is taken as level with them, which narrows the chemical potentials' range or fixes them.", "With so narrow a gap in r²SCAN the bands are far from parabolic, so the band mass is rough, and so is a shallow level's depth. Only the nearest neighbours are listed, so longer bonds may be left out.", "The remaining notes are on the crystal's structure and ground state.", "The ground state's bands, in r²SCAN+rVV10, touch or overlap only slightly, and that functional can close a real gap."]}, "run_times": {"this_property": ["Our DFT code, r²SCAN single point, 2 runs (15 atoms): 10 s (25 k-points) and 17 s (100 k-points) on 4 vCPUs (AMD EPYC).", "Our DFT code, r²SCAN single point (15 atoms, 245 k-points): 9 s on 16 vCPUs (AMD EPYC).", "Our DFT code, r²SCAN single point with band energies, 2 runs (15 atoms, 4×4×4 k-mesh): 11 s (bands at 51 k-points) and 30 s (bands at 249 k-points) on 16 vCPUs (AMD EPYC).", "Our DFT code, r²SCAN single point with band energies, 2 runs (15 atoms, 4×4×4 k-mesh): 16 s (bands at 7 k-points) and 23 s (bands at 17 k-points) on 4 vCPUs (AMD EPYC).", "Our DFT code, HSE06 single point with band energies, 2 runs (15 atoms, 50 k-points): 2.0 min (bands at 1 k-point) and 4.1 min (bands at 3 k-points) on 16 vCPUs.", "Our DFT code, r²SCAN single point with band energies (15 atoms, 4×4×4 k-mesh, bands at 4 k-points): 20 s on 4 vCPUs (Intel Xeon).", "Our DFT code, r²SCAN DFPT permittivity and Born charges with their ground state (15 atoms, 25 k-points): 6.4 min on 16 vCPUs (Intel Xeon).", "Our DFT code, HSE06 DFPT permittivity and Born charges with their ground state (15 atoms, 25 k-points): 63 min on 32 vCPUs (Intel Xeon).", "Our DFT code, r²SCAN DFPT Γ-point phonons with their ground state (15 atoms, 25 k-points): 32 min on 16 vCPUs (Intel Xeon).", "pydefect, finite-size charge corrections, 7 runs: 2 to 3 s each on 4 vCPUs, summing to 18 s.", "Its runs, timed or not, include those on the perfect crystal, and any on an element, but not those behind its hull of competing phases."]}}